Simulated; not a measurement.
{"formula": "Zn3(AsO4)2·8H2O", "space_group": "C2/m", "property": "one free layer's structure and bands, and the energy to peel it off the crystal", "method": {"name": "r²SCAN+rVV10, with HSE06 for the gap that is marked so", "program": "dft", "known_error": "In our tests its exfoliation energies lay within the wide scatter of measurements for three crystals and 35% under the one measurement for a fourth, the gaps of 11 monolayers were on average a fifth narrower than tunnelling spectra give on a substrate (which itself narrows them), and the ionisation energies of three dichalcogenides were within 0.15 eV of the usual values on a substrate, so that with the narrow gaps their affinities came out 0.4 to 0.6 eV too large, while wide-gap BN's ionisation energy was 1.5 eV too small. Those tests were all without HSE06."}, "notes": ["The layers touch through hydrogen atoms and may be held by hydrogen bonds, which hold none of the crystals in our tests.", "Here k is in the reciprocal vectors of the layer's cell.", "The layer's values leave out spin–orbit coupling.", "The shortest contact between the crystal's layers is H–O.", "The layer was relaxed with about 14 Å of vacuum between its images, keeping its symmetry, and wasn't tested for distortions or unstable vibrations. Its cell is converged to about 0.3% by its stress, with any steps made between relaxations in fixed cells.", "The space group and the ground state are the bulk crystal's, as are the sizes of the errors in the later notes, though their warnings about the method hold for the layer too.", "The remaining notes are on the crystal's structure and ground state.", "The gap in r²SCAN+rVV10 is typically 20 to 30% too narrow, by our tests."], "caution": "Some of these results are doubtful; see the notes after them.", "values": {"exfoliation_energy_meV_per_Å2": 39.9, "exfoliation_energy_meV_per_atom": 50, "exfoliation_energy_without_relaxing_the_layer_meV_per_Å2": 62.1, "layer_band_gap_eV": 4.26, "layer_gap_is_direct": null, "layer_least_direct_gap_eV": 4.29, "layer_least_direct_gap_at": "Γ", "layer_band_gap_hse06_eV": 5.59, "layer_ionisation_energy_eV": 6.65, "layer_electron_affinity_eV": 2.39, "layer_magnetic_order": "none", "layer_thickness_between_outermost_nuclei_Å": 6.6, "layer_strain_when_freed_percent": {"least": -0.7, "greatest": 1.7}, "layer_spacing_in_the_crystal_Å": 6.53, "shortest_contact_between_layers_Å": 1.81}, "structure": {"free_layer": {"layer_group_in_its_standard_setting": "p112/m", "cell": {"a": 4.745, "b": 10.139, "gamma": 103.09}, "columns": ["element", "x", "y", "height_Å"], "atoms": [["Zn", 0.5, 0.5, -1.547], ["Zn", 0.0, 0.0, 0.0], ["Zn", 0.5, 0.5, 1.547], ["H", 0.4303, 0.6869, -3.298], ["H", 0.5697, 0.3131, -3.298], ["H", 0.1384, 0.6257, -2.571], ["H", 0.8616, 0.3743, -2.571], ["H", 0.2358, 0.1913, -1.603], ["H", 0.7642, 0.8087, -1.603], ["H", 0.4781, 0.1205, -1.114], ["H", 0.5219, 0.8795, -1.114], ["H", 0.4781, 0.1205, 1.114], ["H", 0.5219, 0.8795, 1.114], ["H", 0.2358, 0.1913, 1.603], ["H", 0.7642, 0.8087, 1.603], ["H", 0.1384, 0.6257, 2.571], ["H", 0.8616, 0.3743, 2.571], ["H", 0.4303, 0.6869, 3.298], ["H", 0.5697, 0.3131, 3.298], ["As", 0.0677, 0.6841, 0.0], ["As", 0.9323, 0.3159, 0.0], ["O", 0.3092, 0.6026, -2.999], ["O", 0.6908, 0.3974, -2.999], ["O", 0.2844, 0.1024, -1.523], ["O", 0.7156, 0.8976, -1.523], ["O", 0.124, 0.3475, -1.449], ["O", 0.876, 0.6525, -1.449], ["O", 0.2293, 0.8511, 0.0], ["O", 0.3305, 0.5964, 0.0], ["O", 0.6695, 0.4036, 0.0], ["O", 0.7706, 0.1489, 0.0], ["O", 0.124, 0.3475, 1.449], ["O", 0.876, 0.6525, 1.449], ["O", 0.2844, 0.1024, 1.523], ["O", 0.7156, 0.8976, 1.523], ["O", 0.3092, 0.6026, 2.999], ["O", 0.6908, 0.3974, 2.999]], "relaxed_in": "r²SCAN+rVV10"}, "bulk_crystal": {"cell": {"a": 10.18, "b": 13.063, "c": 4.724, "beta": 105.2}, "sites": [["Zn", "2a", 0, 0, 0], ["Zn", "4g", 0, 0.3816, 0], ["H", "8j", 0.0346, 0.2132, 0.2813], ["H", "8j", 0.1224, 0.083, 0.64], ["H", "8j", 0.1261, 0.2965, 0.4869], ["H", "8j", 0.1879, 0.1322, 0.9509], ["As", "4i", 0.315, 0, 0.3742], ["O", "4i", 0.1474, 0, 0.3804], ["O", "4i", 0.4063, 0, 0.7279], ["O", "8j", 0.0992, 0.1176, 0.8077], ["O", "8j", 0.1003, 0.2684, 0.2865], ["O", "8j", 0.159, 0.3895, 0.7901]], "relaxed_in": "r²SCAN+rVV10", "starting_structure": "a measured one from the Crystallography Open Database"}}, "ground_state": {"method": "r²SCAN+rVV10", "program": "dft", "energy_above_hull_meV_per_atom": 0, "magnetic_order": "none"}, "notes_on_the_results": {"notes": ["The layer changes its shape when it's freed, with atoms moving by up to 1.6 Å.", "The layer's gap comes out indirect, with its valence top at a point near k = (0.26, −0.13) and its conduction bottom at Γ, but by under 0.1 eV, too little for the method to settle.", "In HSE06, by the DFT code, at the same positions and without spin–orbit coupling, the layer's gap is 5.59 eV, direct or nearly so. The crystal's gap in HSE06 is 5.42 eV.", "The remaining notes are on the crystal's structure and ground state.", "Learned potentials relaxed some other structures of this formula and put them higher, and DFT didn't calculate them, so one may still be lower."]}, "run_times": {"this_property": ["r²SCAN+rVV10 single point, 8 runs (37 atoms): from 10 s to 13 s (both of those: 75 k-points) on 16 vCPUs (AMD EPYC), summing to 92 s.", "r²SCAN+rVV10 relaxation in a fixed cell, 6 runs (37 atoms): from 16 s (15 k-points, cell with vacuum, 7 steps) to 31 s (15 k-points, cell with vacuum, 17 steps) on 16 vCPUs (AMD EPYC), summing to 2.2 min.", "r²SCAN+rVV10 single point with band energies, 2 runs (37 atoms, 15 k-points, cell with vacuum): 28 s (bands at 59 k-points) and 29 s (bands at 21 k-points) on 16 vCPUs (AMD EPYC).", "HSE06 single point with band energies (37 atoms, 8 k-points, bands at 2 k-points, cell with vacuum): 42 s on 32 vCPUs (AMD EPYC).", "HSE06 single point with band energies (37 atoms, 24 k-points, bands at 1 k-point): 32 s on 16 vCPUs (AMD EPYC).", "Together these used 1.8 vCPU-hours."]}}